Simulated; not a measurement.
{"material": "amorphous Ge₆₀Bi₃₄Si₆ oxide", "nominal_atomic_percent": {"Bi": 12.01, "Ge": 21.2, "O": 64.66, "Si": 2.12}, "how_its_cells_were_made": "The learned potential PET-MAD-S 1.6 cooled 6 melts of about 99 atoms (starting temperature 3400 to 4100 K) at 75 to 91 K/ps, with its pressure corrected to DFT's, to 45% of their starting temperature, and then to 300 K in a few ps. VASP, in r²SCAN+rVV10 without spin, then relaxed each glass's atoms and volume at 0 K. Springs kept the hot anions from pairing. So fast a quench leaves more disorder than a real glass has, and the composition may really crystallise or unmix.", "cell": "Number 3 of 6. One cell's values scatter about the glass's.", "atoms_in_the_cell": {"Bi": 12, "Ge": 21, "O": 64, "Si": 2}, "structure": {"method": "A learned potential's quench, last relaxed in r²SCAN+rVV10 by our DFT code.", "cubic_cell_side_angstrom": 11.37, "positions_angstrom": {"Bi": [[8.91, 9.82, 10.2], [3.05, 5.77, 0.23], [9.43, 1.98, 4.09], [8.92, 5.44, 3.57], [6.66, 11.08, 5.1], [5.0, 10.9, 11.12], [1.23, 3.37, 8.07], [8.52, 3.85, 11.01], [0.19, 7.03, 9.17], [8.38, 7.26, 6.7], [4.19, 1.37, 7.08], [1.76, 4.08, 3.84]], "Ge": [[5.56, 7.71, 9.94], [2.54, 7.02, 4.08], [3.96, 1.46, 2.9], [1.73, 0.6, 0.88], [8.34, 10.91, 2.1], [9.96, 1.65, 9.22], [4.83, 2.98, 10.08], [7.9, 7.02, 0.29], [2.29, 9.35, 6.96], [0.98, 10.87, 9.47], [1.12, 0.46, 5.9], [9.79, 4.33, 7.1], [0.07, 3.3, 1.27], [11.3, 8.19, 4.87], [9.51, 10.76, 7.0], [6.72, 1.93, 1.55], [6.92, 8.2, 3.11], [2.8, 6.54, 7.38], [4.02, 9.58, 2.9], [5.54, 9.1, 7.06], [7.1, 3.44, 5.86]], "O": [[1.63, 3.98, 1.72], [0.29, 1.12, 9.23], [3.97, 7.39, 10.44], [6.79, 8.92, 5.82], [1.85, 1.81, 6.64], [6.12, 4.79, 6.45], [6.8, 0.16, 1.02], [5.28, 8.57, 3.57], [8.45, 5.65, 1.17], [6.64, 6.46, 10.53], [10.32, 3.3, 8.7], [6.04, 7.91, 8.23], [9.07, 1.71, 10.68], [6.19, 9.31, 10.43], [1.23, 6.11, 10.7], [8.46, 3.11, 6.94], [4.28, 11.21, 3.56], [5.43, 2.33, 2.67], [7.34, 6.77, 3.98], [7.0, 8.07, 1.38], [7.71, 3.64, 4.19], [4.29, 5.93, 8.02], [0.41, 1.68, 0.67], [5.98, 2.49, 11.31], [2.34, 10.63, 5.66], [10.56, 4.14, 0.08], [2.2, 10.6, 8.25], [1.29, 10.89, 2.18], [11.12, 9.7, 9.81], [7.72, 0.98, 3.07], [2.29, 7.99, 8.26], [9.81, 5.83, 8.1], [9.11, 7.75, 10.62], [5.72, 10.82, 7.29], [3.32, 1.26, 1.26], [10.03, 0.27, 2.68], [4.06, 9.68, 1.19], [3.46, 3.95, 10.5], [0.42, 0.82, 4.32], [10.73, 3.3, 2.91], [6.14, 1.97, 5.93], [11.22, 11.08, 6.84], [0.75, 6.88, 4.02], [11.3, 3.73, 6.38], [2.09, 11.06, 10.83], [9.06, 5.31, 5.73], [2.97, 2.33, 3.99], [3.92, 8.75, 6.49], [8.11, 2.98, 1.53], [9.65, 7.78, 5.07], [11.18, 9.6, 3.88], [4.34, 1.52, 9.23], [9.22, 9.18, 7.63], [8.73, 11.34, 5.55], [2.96, 6.35, 5.65], [9.03, 0.48, 8.29], [5.79, 3.91, 8.9], [3.08, 5.71, 3.1], [0.85, 8.44, 6.32], [9.19, 10.0, 0.91], [2.66, 8.68, 3.55], [3.8, 3.53, 7.17], [7.78, 9.75, 3.35], [1.39, 5.6, 7.86]], "Si": [[5.0, 4.53, 7.62], [0.07, 11.01, 3.22]]}}, "density": {"method": "The volume that VASP's r²SCAN+rVV10 gave after the learned potential's quench.", "known_error": "It was 4% from the measured density (root mean square) in 45 oxide glasses and dense films.", "g_per_cm3": 5.78}, "thermal_conductivity": {"method": "Calculated by the harmonic theory of Allen and Feldman, in r²SCAN+rVV10 without spin, by our plane-wave PAW DFT code. That relaxed the cell's atoms again at its volume, to 0.003 eV/Å, and found its force constants by perturbation theory, at 500 eV and Γ. They were interpolated to 4×4×4 wavevectors, with the long-ranged forces of the Born charges. A mode's diffusivity sums its couplings to the others by the heat flux, and we gave that sum's delta function a Gaussian's standard deviation of 1 meV, which is four spacings of the lower half of the modes. The modes have Bose–Einstein statistics, and the structure is frozen at every temperature. Anharmonicity, the long free paths of sound waves, any electrons' heat and a film's interfaces are left out.", "known_error": "It usually reads low, and it failed its check on films. For about 55 bulk oxide glasses at room temperature, it gave a median 0.8 of the measured value, and 0.65 to 1.1 for eight in ten. About a quarter of those were measured as diffusivities, which we multiplied by our own heat capacities. For 19 oxide and nitride films the median was 0.8 too, but that range was 0.5 to 1.6, and it predicted the changes between one laboratory's films no better than assuming none. In–Zn and In–Ga–Zn oxides read 0.45 to 0.75, and no oxide of Hf or Zr could be checked. Other temperatures are nearly unchecked, and the cold values can be much lower still, as Si₃N₄'s was at 100 K.", "cautions": ["Some of these results are doubtful; see the notes after them."], "at_300_k_w_per_m_k": 0.511, "along_x_y_and_z_at_300_k_w_per_m_k": [0.503, 0.534, 0.498], "by_temperature_w_per_m_k": {"100 K": 0.309, "150 K": 0.394, "200 K": 0.448, "250 K": 0.485, "300 K": 0.511, "400 K": 0.545, "500 K": 0.565, "600 K": 0.576}, "notes_on_the_results": {"cautions": ["In this cell, some interpolated modes away from Γ are imaginary, and are left out."]}}, "dielectric_response": {"method": "Perturbation theory in r²SCAN+rVV10 by our DFT code, on a shifted 2×2×2 mesh, with the ions' part from the harmonic modes at Γ. One soft mode can dominate that part in a cell.", "known_error": "These weren't themselves checked against measurements. In 356 oxide cells both constants were a median 2% above those of a method in VASP, whose static constant erred by about 25% against measured oxides. That one was 1.6 to 1.8 times too high for five of nine films with much La or Zr, and only 0.4 to 0.6 of the four highest measured constants, those of Nb₂O₅, SrTa₂O₆, LaLuO₃ and a bismuth borate.", "electronic_dielectric_constant": 3.66, "static_dielectric_constant": 16.9, "mean_born_charges_e": {"Bi": 4.0, "Ge": 3.52, "O": -2.01, "Si": 3.4}}, "run_times": ["r²SCAN+rVV10 relaxation, perturbation theory with a field and Allen–Feldman sums in our DFT code (99 atoms): 635 s on 16 vCPUs (AMD EPYC)."]}